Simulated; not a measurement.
{"formula": "Cu2InGaTe2Se2", "space_group": "C2", "property": "lattice thermal conductivity", "of": {"temperature_K": 300}, "method": {"name": "the phonons' Boltzmann equation with three-phonon, four-phonon and isotope scattering, and wave-like tunnelling between branches, on forces from r²SCAN+rVV10", "program": "The DFT code, phono3py 4.13 and FourPhonon 1.3, with our own scripts for the force constants", "known_error": "In our test of r²SCAN near 300 K on 44 crystals that are bonded in three dimensions, it lay typically 13% above single crystals' measured values and 50% above polycrystals', and one in ten was off by a factor of 2."}, "notes": ["In and Ga are ordered here on sites with like surroundings, over which a real sample may mix them at random. The conductivity is the ordered model's. Scattering by disorder is left out, so the disordered alloy's may be several times lower, above all where it mixes unlike masses.", "The conductivity is a mean over directions, for the perfect lattice as it is at 0 K, whether or not that survives to this temperature.", "The force constants were fitted to the forces in 178 randomly displaced supercells, with Born charges found by perturbation theory with r²SCAN.", "The strongest bonds set the cubic forces' share, which says little of a loosely held atom.", "The carriers' medians are weighted by the heat that each mode carries, and that of the free path needn't be the product of the other two. These medians follow whichever modes still carry the heat, so more scattering can raise them.", "Branches are counted from the lowest at each wavevector.", "The phonons' mesh has 1,638 wavevectors, and a listed mode's share of the heat is that of all its equivalent wavevectors together. The modes nearest Γ also stand for the longer waves that the mesh misses, so their shares, and those of the lowest frequencies, depend on the mesh.", "Tunnelling between branches is in the conductivity, and is left out of the shares of the heat and of the medians.", "The grains' walls are taken to scatter every phonon. The values by axis within one grain have the bulk crystal's tunnelling.", "An element's sites are numbered in the order in which the structure lists them.", "Wavevectors q are in the reciprocal axes of the conventional cell.", "The values leave out spin–orbit coupling.", "The remaining notes are on the crystal's structure and ground state.", "r²SCAN+rVV10 puts Cu's and Ag's filled d levels too high, so such a compound's gap is typically 0.6 to 1.1 eV too narrow, and can close.", "With spin–orbit coupling a gap in r²SCAN+rVV10 is usually too narrow, so it needn't be nearer the real one than the gap without."], "structure": {"cell": {"a": 8.336, "b": 11.744, "c": 5.893, "beta": 134.89}, "sites": [["Cu", "2a", 0, 0, 0], ["Cu", "2b", 0, 0.2748, 0.5], ["In", "2a", 0, 0.5055, 0], ["Ga", "2b", 0, 0.769, 0.5], ["Te", "4c", 0.2236, 0.1433, 0.9858], ["Se", "4c", 0.2354, 0.8826, 0.4725]], "relaxed_in": "r²SCAN+rVV10", "starting_structure": "a calculated one from the Materials Project"}, "values": {"conductivity_W_per_m_K": 5.7, "conductivity_by_axis_W_per_m_K": {"a": 5.3, "b": 5.5, "c": 5.8}, "principal_conductivities_W_per_m_K": [5.3, 5.5, 6.4], "isotopically_pure_conductivity_W_per_m_K": 5.8, "conductivity_in_100_nm_grains_W_per_m_K": 2.7, "conductivity_by_axis_within_one_100_nm_grain_W_per_m_K": {"a": 2.8, "b": 2.5, "c": 2.9}, "frequency_below_which_heat_is_carried_in_100_nm_grains_cm-1": {"50%": 41, "90%": 88}, "percent_of_heat_by_the_lowest_three_branches_in_100_nm_grains": 68, "lattice_thermal_diffusivity_mm2_per_s": 3.7, "isochoric_heat_capacity_MJ_per_m3_K": 1.56, "heat_carriers": {"median_free_path_nm": 120, "median_speed_km_per_s": 2.0, "median_lifetime_ps": 54, "percent_of_heat_capacity_that_carries_half_the_heat": 0.65}, "frequency_below_which_heat_is_carried_cm-1": {"50%": 31, "90%": 68}, "percent_of_heat_by_frequency_cm-1": {"0 to 10": 7, "10 to 20": 19, "20 to 30": 22, "30 to 40": 20, "40 to 50": 13, "50 to 60": 4, "60 to 70": 4, "70 to 80": 2, "80 to 90": 2, "over 90": 5}, "percent_of_heat_by_branch": {"1": 33, "2": 29, "3": 22, "4": 1, "5": 2, "6": 3, "7 to 24": 11}, "modes_that_carry_the_most_heat": [{"branch": 3, "at": "q = (0, 1/7, 0)", "equivalent_wavevectors": 2, "frequency_cm-1": 15, "speed_km_per_s": 3.7, "lifetime_ps": 250, "percent_of_heat": 2.1}, {"branch": 3, "at": "q = (0, 0, 1/13)", "equivalent_wavevectors": 2, "frequency_cm-1": 25, "speed_km_per_s": 4.0, "lifetime_ps": 140, "percent_of_heat": 2.0}, {"branch": 1, "at": "q = (0, 1/7, 0)", "equivalent_wavevectors": 2, "frequency_cm-1": 9, "speed_km_per_s": 2.3, "lifetime_ps": 610, "percent_of_heat": 2.0}, {"branch": 3, "at": "q = (0, 1/7, 1/13)", "equivalent_wavevectors": 4, "frequency_cm-1": 32, "speed_km_per_s": 4.2, "lifetime_ps": 79, "percent_of_heat": 2.0}, {"branch": 3, "at": "q = (1/9, 1/7, −1/13)", "equivalent_wavevectors": 4, "frequency_cm-1": 26, "speed_km_per_s": 4.1, "lifetime_ps": 77, "percent_of_heat": 1.7}, {"branch": 3, "at": "q = (1/9, 1/7, 0)", "equivalent_wavevectors": 4, "frequency_cm-1": 30, "speed_km_per_s": 3.9, "lifetime_ps": 72, "percent_of_heat": 1.6}, {"branch": 2, "at": "q = (0, 1/7, 0)", "equivalent_wavevectors": 2, "frequency_cm-1": 10, "speed_km_per_s": 2.3, "lifetime_ps": 470, "percent_of_heat": 1.5}, {"branch": 1, "at": "q = (1/9, 0, −1/13)", "equivalent_wavevectors": 2, "frequency_cm-1": 8, "speed_km_per_s": 2.4, "lifetime_ps": 360, "percent_of_heat": 1.5}], "heat_capacity_weighted_anharmonic_linewidth_percent_of_frequency": 2.1, "cubic_forces_at_classical_thermal_displacements_percent_of_harmonic": 22, "four_phonon_percent_of_heat_carrying_phonons_scattering": 14, "tunnelling_percent_of_conductivity": 2}, "ground_state": {"method": "r²SCAN+rVV10", "program": "dft", "energy_above_hull_meV_per_atom": 34, "magnetic_order": "none"}, "notes_on_the_results": {"notes": ["The direction of the lowest principal value lies 1° from a.", "The conductivity would be 18% higher without four-phonon scattering, and unchanged in the relaxation-time approximation.", "Our own correction for the longest sound waves, which phono3py's mesh samples poorly, gives 12% of the conductivity.", "Tunnelling isn't calculated again for the mean values without four-phonon scattering, with one isotope of each element and in grains, but is held at 0.10 W/(m K).", "By the fitted force constants, the lowest optical mode at Γ is 54 cm⁻¹, moving the atoms mostly along a, with 39% of its kinetic energy on Cu (29% on Cu2), 24% on Se, 18% on Te and 13% on In; and the lowest mode of the waves that double the cell, at q = (0, 0, 1/2), is 39 cm⁻¹, with 46% of its kinetic energy on Te and 31% on In. Under 40 cm⁻¹ the fit can be off by tens of cm⁻¹, and can hide a weak instability.", "A separate calculation of its harmonic spectrum, by frozen waves, found no imaginary mode at its own wavevectors."]}, "run_times": {"this_property": ["Drawing of randomly displaced supercells: 1 s on 4 vCPUs (Intel Xeon).", "r²SCAN+rVV10 single point, 182 runs: from 18 s (24 atoms, 32 k-points) to 99 s (40 atoms, 60 k-points) on 16 vCPUs (AMD EPYC), summing to 1.8 h.", "r²SCAN DFPT permittivity and Born charges with their ground state (8 atoms, 200 k-points, further k-points of its own for the field's response): 14 s on one H100 GPU.", "phono3py and FourPhonon, phonon Boltzmann transport with three-phonon scattering and randomly sampled four-phonon processes, after a fit of force constants to given forces (8 atoms, 1,638 three-phonon q-points): 7.0 min on 16 vCPUs (AMD EPYC).", "Together these used 31 vCPU-hours and 14 s of an H100."]}}